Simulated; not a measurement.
{"property": "capture of carriers at a defect's level", "host": "monoclinic HfO₂", "formula": "HfO2", "space_group": "P2_1/c", "defect": "Ca on a site of Hf next to Sn on a site of Hf", "symbol": "Ca_Hf–Sn_Hf", "level": "(0/-1)", "method": "Every value is calculated by DFT, and not measured, in our plane-wave PAW DFT code. Each is under its method's name: the screened hybrid HSE06; DD-r²SCAN, which is r²SCAN with a share of 1/ε∞ = 0.22 of unscreened exact exchange; the middle-range hybrid HISS; or plain r²SCAN, whose gap is too narrow. The cell has 144 sites, on r²SCAN's lattice, with one mean-value k-point and smooth cutoffs centred on 510 eV (HSE06 and HISS) and 540 eV (DD-r²SCAN and r²SCAN). Each charge's start came from a search of many sites, shapes and spins in r²SCAN and HSE06, on an earlier build. HSE06 relaxed those starts. To find two states that a downhill path joins, one charge's structure is then given the other charge and relaxed. Each method relaxed both states at those spins, and followed each along the line through the minima, with closed shells kept unpolarised. Lower electronic states were searched for at both minima's structures, and not at the other points. The points take a looser SCF tolerance than the default, which moved a test's energy by under 0.2 meV. Where the carrier leaves its orbital on the defect, the difference of the two curves is extended as a straight line. Levels have Kumagai and Oba's correction (Phys. Rev. B 89, 195205), and count from that method's own band edges. The ions beyond the cell are added, as a second vibration that a point charge displaces, to the relaxation energies, Huang–Rhys factors, light, barriers and cross-sections. Cross-sections follow Alkauskas, Yan and Van de Walle (Phys. Rev. B 90, 075202), on each method's anharmonic curves. All take HSE06's electron–phonon coupling with the bands within 26 meV of the edge, uncorrected for the cell's charge, and a point charge's Sommerfeld factor at HSE06's harmonic mean mass. That analysis is by our own code. There is no spin–orbit coupling, dispersion term, vibrational entropy or narrowing of the gap by vibrations.", "lab_check": {"result": "This kind missed most of the marks that were set before it was compared with measurements. Only its levels passed. The figures are HSE06's, mostly for Si, Ge and GaN, and no gate oxide or silicon nitride was checked.", "levels": "Passed in HSE06 and DD-r²SCAN, and missed in the other two. 55 of 57 were found, and missed by 0.13 eV on average (10% of the gap), and by up to 0.67. DD-r²SCAN's missed by 0.13, HISS's by 0.18 and r²SCAN's by 0.28. Differences within a host missed by 0.14 eV, which is 90% of their mean size, though those over 0.2 eV had the right sign in 93% of pairs. The only three in oxides (Ga₂O₃ and ZnO) were all about 0.4 eV too shallow (34 to 71% of their depth). HSE06's gaps of GaN and AlN are 8% too narrow, and the other hybrids' 5 to 16% too wide. Oxides' gaps may be further off.", "relaxation_energies": "Missed. 20 were too large by 0.17 eV on average (53% of the measured mean), as an offset and not a factor, and the other hybrids' were larger still. In GaN about 0.07 eV of that comes from how the measured ones are defined. Changes within a host were good to 28%, and those over 0.1 eV had the right sign in 96% of pairs. Ten phonon energies were 37% too low, largely as they leave out the ions beyond the cell.", "light": "Missed. All 16 energies were too low, by 0.45 eV on average (17%; DD-r²SCAN's missed by 12% and HISS's by 11%) and by up to 1.3 in ZnO, though changes over 0.2 eV within a host all had the right sign. Ten widths in GaN were within 11% on average, but their order was unreliable.", "cross_sections": "Missed badly. 30 of 44 got a value. The 16 that release under three times their relaxation energy were off by a median factor of 10, and by up to 10⁵. The other 14 were off by a median factor of about 6,000, and by up to 10¹⁰ or more, nearly all too low, as were all 7 at attractive centres.", "barriers": "Missed. The cross-sections' own had a value for only 11, which missed by 0.02 eV on average, or as much as their size. Of the 16 classical barriers on the curves, 8 were under 0.1 eV, and the rest were 0.12 to 2.3 eV. So a high barrier or a small cross-section here doesn't show that the real capture is slow."}, "known_error": "A random sample, of 69 levels of 25 defects, was repeated in HSE06 in a cell about twice as large, at one k-point. In gaps over 2 eV the levels moved by 0.3% of the gap on average, the relaxation energies by 1.5% of their mean and the barriers by 5% of theirs. In narrower gaps those were 1.3%, 7% and 27%, the last mostly in a few cases. Cross-sections typically moved under twofold, but at worst by over 10⁵ (in Ge). By the later, fuller set of those repeats, about one in nine distances between the minima, and one in seven Huang–Rhys factors, moved by 10% or more. Searching 26 crossings in all coordinates changed their barriers by about 20% of their mean, and lowered 5 by over 0.1 eV. In a small cell, VASP's HSE06 repeated 172 sums of the two relaxation energies to 0.3% of their mean in the wider gaps, and to 0.5% in the narrower. In one more it ended in another electronic state, and was 55% higher. A barrier that rests on an extended curve is rough. Searching 61 defects again, with three times the random moves, found a lower state at 7 of their 183 stable charges (4%).", "definitions": "Q is the mass-weighted distance along the straight line from the higher charge's minimum (x = 0) to the lower's (x = 1). A charge's relaxation energy is its energy at the other's structure above its own minimum. Its phonon energy is from the cell's curvature along Q about that minimum, and its Huang–Rhys factor counts the phonons in its relaxation. A barrier on the curves is the least classical energy at which the two states meet, with the carrier at its band's edge. Tunnelling or a crossing off the line can make a real activation energy far lower, and a repulsive centre's field adds to it. Marcus's is (released − λ)²/4λ, for the mean relaxation energy λ, where the two are within twofold. A capture is inverted if it releases more than the final charge's relaxation energy. Light's energies are vertical ones, between the level and that band's edge. They're given where they lie in the gap and both charges keep the carrier on the defect, and don't show that it glows. A width is at half height, for a Gaussian. It takes one vibration along the line for all those in the cell, and so is narrower than they would give wherever soft and stiff ones both take part. A cross-section is for direct capture by many phonons alone, into one final structure, and is the coefficient over √(3kT/m), with the density-of-states mass. It leaves out capture through excited or hydrogen-like states, other vibrations, Auger capture and light, so a real one can be far larger. The carrier is taken to be in its band, though many oxides trap holes by themselves. A host's atom between the sites, with an empty site beside it, has sometimes just swung aside by about 1 Å, with its bonds whole. A small v is a vacancy.", "notes_with_values_in_HSE06_unless_they_name_another_method": ["In this host HSE06 traps a hole with no defect, about 0.11 eV from its band's edge. So a defect binds one only by as much as its level is deeper than that.", "Some of these results are doubtful; see the notes after them."], "band_gap_eV": {"HSE06": 5.72, "DD-r²SCAN": 6.58, "HISS": 6.58, "r²SCAN": 4.59}, "level_above_valence_band_eV": {"HSE06": 4.4, "DD-r²SCAN": 4.87, "HISS": 5.17, "r²SCAN": 0.77}, "distance_between_the_minima_u½Å": {"HSE06": 2.96, "DD-r²SCAN": 3.12, "HISS": 3.14, "r²SCAN": 7.48}, "longest_move_of_an_atom_Å": {"HSE06": 0.26, "DD-r²SCAN": 0.26, "HISS": 0.27, "r²SCAN": 1.33}, "part_of_each_relaxation_energy_from_ions_beyond_the_cell_eV": 0.28, "states": [{"charge": 0, "net_spin_μB": 0, "structure_in_HSE06": "One O lies between the sites, with 1 O at 1.44 Å, 2 Hf at 2.23 to 2.57 Å and 1 Ca at 2.28 Å. One Ca lies on a 7-fold site of Hf, with 7 O at 2.20 to 2.37 Å. One Sn lies on a 7-fold site of Hf, with 6 O at 2.01 to 2.22 Å. A 3-fold site of O is empty, 1.30 Å from the O, 2.15 Å from the Ca and 2.29 Å from the Sn.", "relaxation_is_a_rough_one_from_an_extended_curve_in": "r²SCAN", "relaxation_energy_eV": {"HSE06": 1.55, "DD-r²SCAN": 1.64, "HISS": 1.74}, "phonon_energy_meV": {"HSE06": 36, "DD-r²SCAN": 35, "HISS": 37, "r²SCAN": 57}, "Huang_Rhys_factor": {"HSE06": 38.0, "DD-r²SCAN": 42.0, "HISS": 43.0, "r²SCAN": 70.0}}, {"charge": -1, "net_spin_μB": 1, "structure_in_HSE06": "One O lies between the sites, with 1 O at 1.45 Å, 1 Ca at 2.29 Å and 2 Hf at 2.33 to 2.41 Å. One Ca lies on a 7-fold site of Hf, with 7 O at 2.21 to 2.38 Å. One Sn lies on a 7-fold site of Hf, with 6 O at 2.09 to 2.33 Å. A 3-fold site of O is empty, 1.46 Å from the O, 2.11 Å from the Ca and 2.16 Å from the Sn.", "relaxation_energy_eV": {"HSE06": 1.3, "DD-r²SCAN": 1.4, "HISS": 1.48, "r²SCAN": 3.85}, "phonon_energy_meV": {"HSE06": 34, "DD-r²SCAN": 34, "HISS": 35, "r²SCAN": 39}, "Huang_Rhys_factor": {"HSE06": 34.0, "DD-r²SCAN": 37.0, "HISS": 38.0, "r²SCAN": 95.0}}], "electron_capture": {"reaction": "Ca_Hf–Sn_Hf(0) + e⁻ → Ca_Hf–Sn_Hf(-1)", "centre": "neutral", "energy_released_eV": {"HSE06": 1.32, "DD-r²SCAN": 1.71, "HISS": 1.4, "r²SCAN": 3.81}, "barrier_rests_on_an_extended_curve_in": "DD-r²SCAN and r²SCAN", "barrier_on_the_curves_eV": {"HSE06": 0.0, "DD-r²SCAN": 0.03, "HISS": 0.0, "r²SCAN": 0.01}, "Marcus's_barrier_eV": {"HSE06": 0.0, "DD-r²SCAN": 0.01, "HISS": 0.01, "r²SCAN": 0.0}, "emitted_light_eV": {"DD-r²SCAN": 0.31}, "absorbed_light_that_frees_the_carrier_eV": {"HSE06": 2.87, "DD-r²SCAN": 3.35, "HISS": 3.14}, "direct_multiphonon_cross_section_at_300_K_cm²": {"HSE06": 2.6e-14, "DD-r²SCAN": 1.5e-14, "HISS": 2.7e-14}, "its_range_among_the_hybrids_in_decades": 0.3, "in_HSE06": {"coupling_eV_per_u½Å": 0.033, "coupling_taken_at": "Ca_Hf–Sn_Hf(-1)", "Sommerfeld_factor_at_300_K": 1.0, "coefficient_at_300_K_cm³_per_s": 2.5e-07, "cross_section_cm²": {"150 K": 4.2e-14, "450 K": 1.9e-14}, "its_activation_energy_near_300_K_eV": -0.02}}, "hole_capture": {"reaction": "Ca_Hf–Sn_Hf(-1) + h⁺ → Ca_Hf–Sn_Hf(0)", "centre": "attractive", "energy_released_eV": {"HSE06": 4.4, "DD-r²SCAN": 4.87, "HISS": 5.17, "r²SCAN": 0.77}, "barrier_rests_on_an_extended_curve_in": "r²SCAN", "Marcus's_barrier_eV": {"HSE06": 1.55, "DD-r²SCAN": 1.85, "HISS": 1.97, "r²SCAN": 0.65}, "emitted_light_eV": {"HSE06": 2.85, "DD-r²SCAN": 3.23, "HISS": 3.43}, "its_width_at_0_K_eV": {"HSE06": 0.6, "DD-r²SCAN": 0.61, "HISS": 0.63}, "absorbed_light_that_frees_the_carrier_eV": {"HSE06": 5.7, "DD-r²SCAN": 6.27}, "doubts_on_the_cross_section": "An attractive centre often captures much faster through its hydrogen-like states.", "direct_multiphonon_cross_section_at_300_K_cm²": {"HSE06": "under 1e-24", "DD-r²SCAN": "under 1e-24", "HISS": "under 1e-24"}, "in_HSE06": {"coupling_eV_per_u½Å": 0.001, "coupling_taken_at": "Ca_Hf–Sn_Hf(0)", "Sommerfeld_factor_at_300_K": 15.0}}, "agreement_between_methods": {"the_level_lies": {"in the gap's upper half": "HSE06, DD-r²SCAN and HISS", "in the gap's lower half": "r²SCAN"}, "the_lower_barrier_on_the_curves_is": {"the electron's": "HSE06, DD-r²SCAN, HISS and r²SCAN"}, "the_electron's_capture_is": {"inverted": "HSE06 and DD-r²SCAN", "not inverted": "HISS and r²SCAN"}, "the_hole's_capture_is": {"inverted": "HSE06, DD-r²SCAN and HISS", "not inverted": "r²SCAN"}, "range_of_λ_among_the_hybrids_as_percent_of_its_mean": 12}, "atoms_in_HSE06": {"orbital_that_takes_the_carrier": "By Löwdin's projections at x = 0.5 and one k-point, which can make like atoms differ, it has 40% on Sn1 (mostly s), 9% on O3 (mostly p), 8% on O5 (mostly p) and 6% on O6 (mostly p), and 3% on the half of the atoms that is furthest from the defect.", "bonds_and_near_distances_that_change_most_Å_from_0_to_-1": ["O5–Sn1 2.034 → 2.239", "Hf2–O1 2.570 → 2.406", "Hf4–O3 2.179 → 2.039", "O10–Sn1 2.220 → 2.331", "O9–Sn1 2.205 → 2.316", "Hf3–O5 2.210 → 2.105"], "columns": "atom | place at x = 0, in Å from the defect's middle | move to x = 1, in Å | moments at x = 0 and 1, in μB | Bader charges likewise", "nearest_atoms": ["Ca1 | -0.67 -1.48 0.69 | -0.01 0.05 -0.02 | 0.00 0.03 | 1.59 1.58", "Sn1 | -0.28 0.89 -2.01 | 0.07 -0.04 0.12 | 0.00 0.36 | 2.57 2.04", "O1 | 0.43 0.42 1.30 | -0.05 0.03 0.15 | 0.00 0.02 | -0.73 -0.74", "O2 | 0.37 -0.42 2.47 | -0.04 -0.07 0.08 | 0.00 0.01 | -0.77 -0.78", "O3 | 1.43 1.77 -1.43 | 0.15 0.10 -0.08 | 0.00 0.11 | -1.34 -1.35", "O4 | -0.89 2.29 -3.31 | 0.02 -0.03 0.04 | 0.00 0.02 | -1.38 -1.38", "O6 | 0.90 -0.69 -2.52 | 0.07 -0.03 -0.09 | 0.00 0.08 | -1.35 -1.35", "Hf1 | 2.30 1.27 0.43 | -0.01 0.01 -0.03 | 0.00 0.04 | 2.76 2.75", "O7 | 1.28 -2.43 1.04 | 0.00 0.01 -0.01 | 0.00 0.00 | -1.36 -1.36", "O8 | -1.41 -2.93 -0.80 | 0.02 -0.01 0.00 | 0.00 0.00 | -1.40 -1.40", "O9 | -1.36 -0.22 -3.58 | -0.01 -0.04 0.01 | 0.00 0.01 | -1.39 -1.40", "O10 | -1.26 2.38 -0.69 | -0.10 0.06 0.05 | 0.00 0.05 | -1.39 -1.39", "O11 | -1.84 -2.97 1.98 | 0.01 0.01 -0.01 | 0.00 0.00 | -1.40 -1.40", "Hf2 | -1.11 0.89 3.30 | 0.01 0.01 -0.01 | 0.00 0.00 | 2.78 2.77", "Hf3 | -2.42 -1.78 -2.32 | -0.01 0.01 0.01 | 0.00 0.01 | 2.77 2.77", "Hf4 | 2.65 3.37 -2.27 | 0.03 0.03 -0.02 | 0.00 0.02 | 2.78 2.76"]}, "curves_in_HSE06": {"columns": "x | Q in u½Å | the cell's energy in eV above its own minimum, of Ca_Hf–Sn_Hf(0) | of Ca_Hf–Sn_Hf(-1). Brackets mark a point that the curve leaves out, as one charge's electrons are changing their state there or before it, and a dash one that wasn't obtained.", "points": ["-1.34 | -3.95 | 2.603 | –", "-0.99 | -2.92 | 1.405 | –", "-0.65 | -1.94 | 0.607 | –", "-0.33 | -0.96 | 0.147 | (1.496)", "0.00 | 0.00 | 0.000 | 1.019", "0.25 | 0.74 | 0.084 | 0.611", "0.50 | 1.48 | 0.328 | 0.283", "0.75 | 2.22 | 0.724 | 0.072", "1.00 | 2.96 | 1.263 | 0.000", "1.35 | 3.98 | 2.224 | 0.146", "1.70 | 5.03 | 3.441 | 0.602", "2.07 | 6.12 | 4.912 | 1.398", "2.46 | 7.27 | 6.654 | 2.594"]}, "host_crystal": {"primitive_cell_Å": ["5.1136 0.0000 -0.0068", "0.0000 5.1816 0.0000", "-0.8647 0.0000 5.2237"], "supercell_matrix": [[-1, 2, -1], [1, 2, 1], [2, -1, -1]], "nearest_image_Å": 12.4, "means_over_directions_in_r²SCAN": {"optical_permittivity": 4.55, "static_permittivity": 17.6, "mean_longitudinal_optical_phonon_meV": 83}, "masses_of_one_band_and_valley_in_HSE06": {"electron": {"density_of_states": 1.6, "harmonic_mean": 1.3}, "hole": {"density_of_states": 3.1, "harmonic_mean": 2.7}}}, "notes_on_the_results": {"notes_with_values_in_HSE06_unless_they_name_another_method": ["This Ca_Hf–Sn_Hf(-1) lies 2.84 eV above the lowest that was found at that charge, and so is metastable. The level between the two charges' lowest states is at 1.56 eV from the valence band's edge.", "Ca_Hf–Sn_Hf(-1) is never the lowest charge (a negative U), by at least 0.22 eV: 0 and -2 are equal at 1.34 eV from the valence band's edge.", "In r²SCAN an atom ended over 0.25 Å from its start, so the values are for another structure than HSE06's.", "In r²SCAN the carrier changes its orbital on the defect between the minima. The curves keep to one orbital, so barriers beyond that change are less sure.", "In r²SCAN an atom moves by over 0.6 Å, so one straight vibration describes the change only roughly."]}, "run_times": ["HSE06 relaxation and search for lower electronic states in our DFT code, 4 runs (144 atoms): 31 to 40 s each on one H100.", "HSE06 in our DFT code: both charges' relaxations, the points of both curves, and the searches for lower electronic states (144 atoms): 208 s on one H100.", "HSE06 relaxation of the perfect supercell, and band edges in the primitive cell, in our DFT code (144 atoms): 19 s on one H200.", "HSE06 electron–phonon couplings with the band edges in our DFT code (144 atoms): 155 s on one H100.", "DD-r²SCAN in our DFT code: both charges' relaxations, the points of both curves, and the searches for lower electronic states (144 atoms): 304 s on one H100.", "DD-r²SCAN relaxation of the perfect supercell, and band edges in the primitive cell, in our DFT code (144 atoms): 17 s on one H200.", "HISS in our DFT code: both charges' relaxations, the points of both curves, and the searches for lower electronic states (144 atoms): 289 s on one H100.", "HISS relaxation of the perfect supercell, and band edges in the primitive cell, in our DFT code (144 atoms): 49 s on one H200.", "r²SCAN in our DFT code: both charges' relaxations, the points of both curves, and the searches for lower electronic states (144 atoms): 1,904 s on 32 vCPUs (Intel Xeon 6975P-C).", "r²SCAN relaxation of the perfect supercell, and band edges in the primitive cell, in our DFT code (144 atoms): 20 s on 32 vCPUs (AMD EPYC)."]}